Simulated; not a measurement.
{"formula": "La2Zn2I", "space_group": "R-3m", "property": "plasma frequency and Fermi velocity", "method": {"name": "r²SCAN+rVV10", "program": "The DFT code and BoltzTraP2 26.3.1", "known_error": "In our tests on 28 metals, its plasma frequencies missed the measured ones by 13% in the median and were mostly too high, most of all in the magnets Fe and FeSn, at 1.7 and 2.6 times the measured."}, "notes": ["BoltzTraP2 interpolated the bands from 228 irreducible k-points. The sums over the Fermi surface are at 300 K, without spin–orbit coupling. The plasma frequency is Drude's, unscreened. All electrons are taken to have one mean free path λ, which isn't calculated. Correlations that make electrons heavier are left out.", "These are the figures of the magnetic order that is given, and can change much with that order."], "values": {"plasma_frequency_eV": 1.06, "rms_fermi_velocity_1e5_m_per_s": 2.12, "resistivity_times_mean_free_path_1e-16_ohm_m2": 98.1, "lowest_plasma_frequency_eV": 0.71, "highest_plasma_frequency_eV": 1.2, "resistivity_times_mean_free_path_along_best_axis_1e-16_ohm_m2": 79.7, "resistivity_times_mean_free_path_along_worst_axis_1e-16_ohm_m2": 182}, "structure": {"cell": {"a": 4.403, "c": 25.252}, "sites": [["La", "6c", 0, 0, 0.425], ["Zn", "6c", 0, 0, 0.1707], ["I", "3a", 0, 0, 0]], "relaxed_in": "r²SCAN+rVV10", "starting_structure": "a calculated one from the Alexandria database"}, "ground_state": {"method": "r²SCAN+rVV10", "program": "dft", "energy_above_hull_meV_per_atom": 0, "magnetic_order": "antiferromagnetic"}, "notes_on_the_results": {"notes": ["The plasma frequency is 1.20 eV in the ab plane and 0.71 along c, with a root mean square of 1.06. On their own k-mesh, these sums have 0.27 states per eV and atom at the Fermi level.", "The resistivity times λ is 79.7 × 10⁻¹⁶ Ω m² in the ab plane and 182 along c, with a harmonic mean of 98.1.", "The remaining notes are on the crystal's structure and ground state.", "An estimate puts this formula's other structure higher. It rests on a stored DFT result in the DFT code's r²SCAN+rVV10.", "Each spin is spread over several atoms or lies between them. The spin density's absolute value adds up to 1.01 μB per formula unit, and the moments within atomic spheres, without their signs, to 0.33. The state that counts as parallel spins has a net moment of 1.05 μB per formula unit. DFT often gives a metal weak moments that the real one lacks, so this one's may not be real."]}, "run_times": {"this_property": ["r²SCAN+rVV10 single point with band energies, 3 runs (10 atoms, 361 k-points, spin-polarised): from 61 s (bands at 33 k-points) to 7.3 min (bands at 228 k-points) on 4 vCPUs (Intel Xeon), summing to 13 min.", "r²SCAN+rVV10 single point with band energies, 2 runs (10 atoms, 361 k-points, bands at 320 k-points, spin-polarised): 46 to 70 s each on 16 vCPUs (Intel Xeon).", "BoltzTraP2, band interpolation and Boltzmann transport, 3 runs (10 atoms, 16 bands): from 6 s (33 irreducible k-points) to 8 s (104 irreducible k-points) on 4 vCPUs, summing to 21 s.", "Together these used 84 vCPU-minutes."]}}